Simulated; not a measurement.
{"formula": "C15H15FN2OS", "space_group": "Cc", "property": "refractive index and optical absorption", "method": {"name": "r²SCAN+rVV10 by independent particles, moved to HSE06's gap, without excitons, local fields, phonons or spin–orbit coupling", "program": "dft", "known_error": "In our tests on three crystals of molecules or rare-gas atoms the refractive index was 6 to 9% too high, partly because their relaxed cells are denser than the measured ones."}, "notes": ["Local fields, which are strong in a molecule or a molecular ion, would lower the index most along its bonds, and can halve the birefringence, though they hardly changed a carbonate's.", "The onsets rest on HSE06's gap, which is too narrow in such crystals, and leave out excitons, which lower a real edge and so take back much of that error, or reverse it. In our two tests, that gap lay 0.3 and 0.4 eV above the measured edge of absorption.", "The remaining notes are on the crystal's structure and ground state.", "In a crystal of molecules, the gap in r²SCAN+rVV10 was typically 35 to 45% narrower than by G₀W₀ in our tests."], "values": {"refractive_index_at_long_wavelengths": 1.84, "electronic_permittivity": 3.38, "refractive_index_at_589_nm": 1.91, "refractive_index_at_589_nm_by_polarisation": {"at 4° from a": 1.58, "along b": 1.98, "nearly perpendicular to the ab plane": 2.14}, "birefringence_at_long_wavelengths": 0.462, "birefringence_at_589_nm": 0.56, "abbe_number": 14, "onset_of_direct_absorption_at_1_per_μm_eV": 3.34, "onset_above_band_gap_eV": 0.04, "onset_of_direct_absorption_at_10_per_μm_eV": 3.46, "direct_absorption_at_589_nm_per_μm": 0, "efficiency_of_an_ideal_solar_cell_0.5_μm_thick_by_direct_absorption_percent": 2.0}, "structure": {"cell": {"a": 10.716, "b": 13.888, "c": 9.341, "beta": 114.49}, "sites": [["C", "4a", 0, 0.0537, 0], ["C", "4a", 0.015, 0.171, 0.2147], ["C", "4a", 0.1402, 0.3088, 0.5883], ["C", "4a", 0.1603, 0.2143, 0.6415], ["C", "4a", 0.1644, 0.3836, 0.6958], ["C", "4a", 0.2064, 0.1929, 0.8009], ["C", "4a", 0.2095, 0.3612, 0.8526], ["C", "4a", 0.2344, 0.267, 0.9112], ["C", "4a", 0.3406, 0.1769, 0.1636], ["C", "4a", 0.3936, 0.1882, 0.3328], ["C", "4a", 0.4219, 0.1053, 0.4267], ["C", "4a", 0.4123, 0.3774, 0.3691], ["C", "4a", 0.4225, 0.2754, 0.427], ["C", "4a", 0.4689, 0.2578, 0.5836], ["C", "4a", 0.4799, 0.4315, 0.6506], ["H", "4a", 0.0435, 0.0177, 0.2405], ["H", "4a", 0.108, 0.0643, 0.0237], ["H", "4a", 0.126, 0.1782, 0.2847], ["H", "4a", 0.1057, 0.3252, 0.4643], ["H", "4a", 0.1413, 0.1555, 0.5589], ["H", "4a", 0.1479, 0.4583, 0.6592], ["H", "4a", 0.2196, 0.1192, 0.8405], ["H", "4a", 0.2786, 0.3169, 0.131], ["H", "4a", 0.3048, 0.4018, 0.3206], ["H", "4a", 0.3758, 0.0007, 0.2659], ["H", "4a", 0.3733, 0.4467, 0.6276], ["H", "4a", 0.401, 0.0387, 0.9552], ["H", "4a", 0.4461, 0.3813, 0.2736], ["H", "4a", 0.466, 0.3138, 0.7947], ["H", "4a", 0.4738, 0.4795, 0.9591], ["O", "4a", 0.3439, 0.0981, 0.1011], ["N", "4a", 0.2822, 0.2564, 0.0733], ["N", "4a", 0.4109, 0.0125, 0.3829], ["S", "4a", 0.4803, 0.1349, 0.624], ["F", "4a", 0.2313, 0.4331, 0.9585]], "relaxed_in": "r²SCAN+rVV10", "starting_structure": "a measured one from the Crystallography Open Database"}, "ground_state": {"method": "r²SCAN+rVV10", "program": "dft", "energy_above_hull_meV_per_atom": 192, "magnetic_order": "none"}, "notes_on_the_results": {"notes": ["Every transition is moved up by 0.72 eV, which makes the least direct gap 3.34 eV, as in HSE06. The band gap in HSE06 is 3.30 eV, and without phonons nothing is absorbed between the two.", "The transition across r²SCAN+rVV10's least direct gap, at Γ, is weak: its Kane energy 2|p|²/m is 0.26 eV, as a mean over polarisations. The first transition at that point whose mean Kane energy is 1 eV or more lies 1.33 eV higher.", "Some polarisation reaches 1 per μm at 3.34 eV, and at 3.68 eV all of them do, a spread of 0.34 eV. The first polarisation lies along b and the last at 3° from a, 90° apart.", "Up to 10 eV, the mean ε₂, smoothed by 0.1 eV, has 6 peaks, of which the lowest in energy and the most prominent are 2.2 at 3.6 eV, 4.8 at 4.6 eV, 3.1 at 5.3 eV and 2.9 at 6.2 eV.", "The remaining notes are on the crystal's structure and ground state.", "Its volume ends 7% smaller than in the measured structure from which it began. The calculation leaves out thermal and zero-point expansion."]}, "run_times": {"this_property": ["HSE06 single point with band energies (70 atoms, 3×3×3 k-mesh, bands at 7 k-points): 1.8 min on 32 vCPUs (Intel Xeon).", "r²SCAN+rVV10 single point with independent-particle optics (70 atoms, 36 k-points, 18-point k-mesh for the optics, 264 bands, k·p interpolation between the k-points): 61 s on 16 vCPUs (Intel Xeon).", "r²SCAN+rVV10 single point with independent-particle optics (70 atoms, 36 k-points, 1 k-point for the optics, 96 empty bands): 53 s on 16 vCPUs (Intel Xeon).", "Together these used 88 vCPU-minutes."]}}